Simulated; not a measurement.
{"series": "AlH(CH3)*, on the clean faces of conductors", "what_changes": "the face", "about": "These values are gathered from the members' own records, and the series may have further members that aren't given here. A pair of members is compared in the methods that have both. The methods disagree on it if two put it in opposite orders, each by more than any stated margin, and it's otherwise too close to tell if one is within that margin. Signs are counted likewise. A percentage is null where the mean size is within the margin. Agreement between methods doesn't show that they're right.", "quantities": [{"quantity": "the energy of Al(solid) + CH4(g) → AlH(CH3)*, in eV", "methods_and_checks": ["Plane-wave PAW DFT. rev-vdW-DF2 made the structures and vibrations, from starts that learned potentials proposed, and r²SCAN+rVV10, optB88-vdW and RPBE are single points on those structures. optB88-vdW is close kin to rev-vdW-DF2, so their agreement shows little, and RPBE has no dispersion, so it binds large fragments too weakly. A star marks what is adsorbed. Each fragment is alone in its cell on a clean face, where a film that grows is crowded and rough. Energies are electronic, with no zero-point energy unless they say so. Against 9 binding energies of H, O and small molecules on Ru, Rh and Ir, derived from measurements, the mean absolute error was 0.33 eV (29% of the mean size) in rev-vdW-DF2, 0.49 (43%) in r²SCAN+rVV10, 0.33 (29%) in optB88-vdW and 0.29 (25%) in RPBE. In rev-vdW-DF2, all of them were too strong. RPBE's error is mostly that of NH₃ and two alkanes, which it binds too weakly or not at all. In rev-vdW-DF2, 7 differences between them of over 0.2 eV (0.61 on average) were 25% off, and 100% had the right sign. So rev-vdW-DF2 missed our pass mark (0.2 eV and 25%, with differences under 50% off and 85% right in sign). Trends between faces are barely tested. No measured case had a halogen, a precursor or a large ligand, or was on Mo or a compound. In all 26 whole reactions that were checked against tabulated enthalpies (of metal halides, carbonyls and RuO₄), all four methods put the way from the gaseous precursor to the film too far uphill, by a mean 1.6 to 1.9 eV a molecule (47% to 57% of the mean size). Their spread doesn't show this error, and how it's shared among the steps is unknown."], "members": [{"member": "Al₃Sc(111)", "note": "In DFT 1 of its 5 starts didn't stay whole, and the lowest of those became Al(CH3)* + H*, so this minimum may be a high and short-lived one, whose energy is no guide to how strongly the face binds it.", "rev-vdW-DF2": -0.32, "r²SCAN+rVV10": -0.3, "optB88-vdW": -0.45, "RPBE": 0.06}, {"member": "Al₃Ta(110)", "rev-vdW-DF2": 0.04, "r²SCAN+rVV10": 0.01, "optB88-vdW": -0.05, "RPBE": 0.38}, {"member": "Al₃Ti(110)", "rev-vdW-DF2": -0.17, "r²SCAN+rVV10": -0.22, "optB88-vdW": -0.26, "RPBE": 0.16}, {"member": "CoAl(110)", "rev-vdW-DF2": -1.55, "r²SCAN+rVV10": -1.77, "optB88-vdW": -1.58, "RPBE": -1.12}, {"member": "D0₂₃-ZrAl₃(110)", "rev-vdW-DF2": -0.18, "r²SCAN+rVV10": -0.2, "optB88-vdW": -0.26, "RPBE": 0.13}, {"member": "IrAl(110)", "note": "It is 0.80 eV higher in rev-vdW-DF2 in the lowest pose found with no bond past the usual limit.", "rev-vdW-DF2": -1.83, "r²SCAN+rVV10": -2.11, "optB88-vdW": -1.85, "RPBE": -1.44}, {"member": "NiAl(100)", "rev-vdW-DF2": -0.8, "r²SCAN+rVV10": -0.85, "optB88-vdW": -0.94, "RPBE": -0.52}, {"member": "NiAl(110)", "rev-vdW-DF2": -0.49, "r²SCAN+rVV10": -0.67, "optB88-vdW": -0.54, "RPBE": -0.11}, {"member": "Ni₂Al₃(10-11)", "rev-vdW-DF2": -0.33, "r²SCAN+rVV10": -0.32, "optB88-vdW": -0.47, "RPBE": -0.12}, {"member": "RhAl(110)", "note": "It is 0.62 eV higher in rev-vdW-DF2 in the lowest pose found with no bond past the usual limit.", "rev-vdW-DF2": -1.36, "r²SCAN+rVV10": -1.55, "optB88-vdW": -1.4, "RPBE": -0.94}, {"member": "RuAl(100)", "rev-vdW-DF2": 0.2, "r²SCAN+rVV10": 0.22, "optB88-vdW": 0.05, "RPBE": 0.54}, {"member": "RuAl(110)", "rev-vdW-DF2": -1.68, "r²SCAN+rVV10": -1.88, "optB88-vdW": -1.73, "RPBE": -1.24}, {"member": "γ-TiAl(110)", "rev-vdW-DF2": -0.3, "r²SCAN+rVV10": -0.37, "optB88-vdW": -0.4, "RPBE": 0.02}, {"member": "η₂-CuAl(001)", "rev-vdW-DF2": -0.26, "r²SCAN+rVV10": -0.19, "optB88-vdW": -0.44, "RPBE": 0.08}, {"member": "θ-CuAl₂(001)", "rev-vdW-DF2": 0.0, "r²SCAN+rVV10": 0.04, "optB88-vdW": -0.22, "RPBE": 0.23}, {"member": "θ-CuAl₂(101)", "rev-vdW-DF2": 0.1, "r²SCAN+rVV10": 0.06, "optB88-vdW": -0.01, "RPBE": 0.44}], "agreement": {"margin": 0.05, "all methods but RPBE": {"on_each_member's_sign": {"agree": 12, "disagree": 0, "too_close_to_tell": 4}, "on_each_pair's_order": {"agree": 106, "disagree": 0, "too_close_to_tell": 14}}, "all methods": {"on_each_member's_sign": {"agree": 7, "disagree": 5, "too_close_to_tell": 4}, "on_each_pair's_order": {"agree": 105, "disagree": 0, "too_close_to_tell": 15}}, "r²SCAN+rVV10 against rev-vdW-DF2": {"on_each_member's_sign": {"agree": 14, "disagree": 0, "too_close_to_tell": 2}, "on_each_pair's_order": {"agree": 110, "disagree": 0, "too_close_to_tell": 10}, "mean_difference": -0.0731, "mean_absolute_difference_as_percent_of_the_mean_size": 15.5, "mean_absolute_difference_in_changes_between_members_as_percent_of_their_mean_size": 16.3}, "optB88-vdW against rev-vdW-DF2": {"on_each_member's_sign": {"agree": 12, "disagree": 0, "too_close_to_tell": 4}, "on_each_pair's_order": {"agree": 109, "disagree": 0, "too_close_to_tell": 11}, "mean_difference": -0.101, "mean_absolute_difference_as_percent_of_the_mean_size": 16.9, "mean_absolute_difference_in_changes_between_members_as_percent_of_their_mean_size": 8.8}, "RPBE against rev-vdW-DF2": {"on_each_member's_sign": {"agree": 9, "disagree": 4, "too_close_to_tell": 3}, "on_each_pair's_order": {"agree": 111, "disagree": 0, "too_close_to_tell": 9}, "mean_difference": 0.343, "mean_absolute_difference_as_percent_of_the_mean_size": 57.0, "mean_absolute_difference_in_changes_between_members_as_percent_of_their_mean_size": 10.0}}}]}